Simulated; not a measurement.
{"formula": "Zr2TiPtN", "space_group": "P4/mmm", "property": "orbital make-up of the electronic states", "method": {"name": "r²SCAN, with Löwdin's projections of the states", "program": "our DFT code", "known_error": "In our tests on 61 crystals, our DFT code and VASP agreed within 0.05 eV on a centre and 1 point on a share nine times in ten, but another choice of orbitals often changes a share by 10 to 60% of itself, and typically moves a centre by 0.1 eV, or by 0.3 for an early metal's d and 0.7 for a metal's p."}, "notes": ["Our DFT code projects the states on free atoms' orbitals, made orthogonal by Löwdin's method, and our own script averages over energy, so counts and shares are approximate.", "A shell's centre is the mean energy of the middle 80% of its filled states, over all its element's atoms, and its marks are the means around their 10% and 90% points. Its count includes its share of the bonds, so a formally empty shell has one too.", "What a shell has below the lowest energy that is counted, as in the 2s bands of N, O and F, is left out, so its count can be short.", "Energies are from the Fermi level, and states are counted down to −12 eV. A shell may have gaps between its marks, so its centre is a mean and needn't be a level. Weight in a distant band can pull a mark far out, and the centre too.", "Densities of states are of both spins, and are converged to about 5%, except beside narrow peaks and in dips. Those at the Fermi level are averaged over about 0.1 eV, so beside a steep edge they take in its tail.", "The rest of the states lies in shells that aren't named, such as most elements' outer s, or in no orbital, as between the atoms. Most metals' empty p shells aren't projected on, so their neighbours' counts and shares take in part of that weight.", "These states are calculated without spin–orbit coupling, which would split Pt 5d.", "The remaining notes are on the crystal's structure and ground state.", "r²SCAN can give a metal moments that are too large, or that the real one lacks, and can choose the wrong order."], "values": {"filled_shells": {"Zr 4d": {"electrons_per_atom": 2.9, "centre_eV": -2.49, "lower_mark_eV": -5.6, "upper_mark_eV": -0.3}, "Ti 3d": {"electrons_per_atom": 2.7, "centre_eV": -1.84, "lower_mark_eV": -5.4, "upper_mark_eV": -0.2}, "Pt 5d": {"electrons_per_atom": 8.9, "centre_eV": -3.46, "lower_mark_eV": -4.2, "upper_mark_eV": -2.3}, "N 2p": {"electrons_per_atom": 4.1, "centre_eV": -5.2, "lower_mark_eV": -6.5, "upper_mark_eV": -3.5}}, "states_at_the_fermi_level_per_eV_per_atom": 0.58, "mean_states_per_eV_per_atom_in_ranges_from_the_fermi_level": {"−1.5 to 0 eV": 0.75, "−0.3 to 0 eV": 0.88, "0 to 0.3 eV": 0.46, "0 to 1.5 eV": 0.71}, "shares_at_the_fermi_level_percent": {"Zr 4d": 40, "Ti 3d": 34, "Pt 5d": 11, "N 2p": 1, "the rest": 15}, "states_at_the_fermi_level_per_eV_per_atom_of_its_element": {"Zr 4d": 0.57, "Ti 3d": 0.98, "Pt 5d": 0.3, "N 2p": 0.027}}, "structure": {"cell": {"a": 4.447, "c": 4.046}, "sites": [["Zr", "2e", 0, 0.5, 0.5], ["Ti", "1a", 0, 0, 0], ["Pt", "1c", 0.5, 0.5, 0], ["N", "1b", 0, 0, 0.5]], "relaxed_in": "r²SCAN", "starting_structure": "a calculated one from the Alexandria database"}, "ground_state": {"method": "r²SCAN", "program": "our DFT code", "energy_above_hull_meV_per_atom": 87, "magnetic_order": "ferromagnetic"}, "notes_on_the_results": {"notes": ["Within 1.5 eV of the Fermi level the density of states, per eV and atom and averaged over about 0.1 eV, is highest (1.03) at −0.25 eV. It stays above half of that from −1.33 to +0.03 eV. Within 1.5 eV of the Fermi level it is lowest (0.35) at the lower end of that range."]}, "run_times": {"this_property": ["Our DFT code, r²SCAN single point with density of states, 2 runs (5 atoms, 3,600-point k-mesh for the density of states, spin-polarised): 13 s (576 k-points) and 31 s (1,872 k-points) on 16 vCPUs (AMD EPYC)."]}}